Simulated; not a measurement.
{"property": "how strain changes a hop's barrier", "host": "zinc-blende InP", "formula": "InP", "defect": "Fe on a site of In paired with a vacancy of In", "symbol": "Fe_In–v_In", "method": "Plane-wave PAW DFT, in a supercell of 256 sites with one k-point away from Γ, Gaussian smearing of 0.01 eV and no symmetry, at 0 K and without vibrations, dispersion or spin–orbit coupling. The starts are the lowest form and the highest saddle of the lowest path for long-range travel that a search with elastic bands had found in r²SCAN, without strain and with an older build. That path keeps the vacancy within 5.8 Å of the guest. r²SCAN relaxed the atoms to 0.005 eV/Å without strain, and to 0.01 at each strain of the series. The saddle, to twice those forces, came from a minimum-mode search that tested its curvature and order once but not its ends, and was mostly followed by relaxations across that mode and our own Newton steps along it. HSE06 and PBEsol each moved the atoms again, without strain. Each method has its own lattice and elastic constants, and its cutoff's middle is 570 eV in r²SCAN, 390 eV in HSE06 and 390 eV in PBEsol. Each relaxed cell was searched for lower electronic states, with an open shell's net spin held. A strained one starts from the unstrained structure and magnetic order, so another form may come lower under strain. Dipoles come from the stress less the perfect supercell's, averaged over the defect's own symmetry. Charged formation energies have Kumagai and Oba's correction, with r²SCAN's static permittivity and its slope in the strain. Their dipoles take the band edge's own slope, in place of the program's estimated offset. A barrier is a plain difference of energies.", "known_error": "This kind missed its check against measurements. The main methods missed five measured migration volumes, all small, by 93% of their mean size on average. Only one was in a host with a gap, germanium, where r²SCAN has the right sign but over twice the size. No saddle's anisotropy was checked. A migration volume can depend on the supercell's size, mostly in oxides and Ge. In r²SCAN a larger supercell changed 13 of 77 migration volumes by over 10% and 0.5 Å³, with a median of 19% among those. Ten of them were among the 32 in oxides, and two among the five in Ge.", "definitions": "Strain and stress are positive in tension. The conventional cell's a lies along x and its b in the plane of x and y, and tensors are listed as xx, yy, zz, yz, xz and xy. The elastic dipole is minus the formation energy's slope in the strain, with the atoms' chemical potentials fixed. The relaxation volume is that energy's slope in the pressure, where 1 Å³ is 6.24 meV/GPa. It's the crystal's change of volume at a fixed number of sites. An atom's listed neighbours are only its nearest, and may leave out bonds that are over about a tenth longer. So these volumes and the series leave out the new site that a vacancy's atom may take elsewhere, which its formation volume and enthalpy would include. A charged defect's values depend on where its electrons go, and have the Fermi level tied to the valence band's top unless they name the conduction band. Where a strain splits either edge, dipoles and slopes take its mean. The barrier is the saddle's energy over the lowest form's, which needn't lie beside it, and leaves out the defect's formation. The migration dipole is the saddle's less the mean over the lowest form's orientations, and a positive migration volume means that pressure raises the barrier. Under biaxial strain the crystal is a film on the named plane with a free face, and under uniaxial stress a bar along the named direction with free sides, both by linear elasticity. Slopes are for the printed orientation under each equivalent plane or direction. The series takes at each sign the one that lowers the energy most, as if the defect could turn, and does so for the form and the saddle separately, so it gives the easiest copy of this hop, which needn't be enough for long-range travel. The barrier's slopes hold only while a strain splits the lowest form's orientations by less than kT.", "notes": ["Another saddle on the path lay within 0.15 eV of this one, and could become the highest under strain.", "This charge needn't be the stable one at a given Fermi level."], "host_crystal": {"space_group": "F-43m", "a_b_c_Å": {"r²SCAN": [5.907, 5.907, 5.907], "HSE06": [5.902, 5.902, 5.902], "PBEsol": [5.878, 5.878, 5.878]}, "volume_per_atom_Å3": {"r²SCAN": 25.76, "HSE06": 25.7, "PBEsol": 25.39}, "bulk_modulus_GPa": {"r²SCAN": 68, "HSE06": 69, "PBEsol": 67}, "elastic_constants_in_r²SCAN_GPa": {"C11": 98, "C12": 53, "C44": 46}, "band_gap_eV": {"r²SCAN": 1.03, "HSE06": 1.36, "PBEsol": 0.57}, "gap_under_pressure_meV_per_GPa": {"r²SCAN": 85.4, "HSE06": 88.5, "PBEsol": 80.2}}, "lowest_form": {"charge": -3, "net_spin_μB": 5, "structure_in_r²SCAN": {"point_group_within_0.04_Å": "m", "in_words": "One Fe has 4 P at 2.28 to 2.41 Å, and lies on a site of In, which in the perfect crystal has 4 neighbours at a mean 2.56 Å. A site of In, which in the perfect crystal has 4 neighbours at a mean 2.56 Å, is empty, with 3 P at 2.24 Å and 1 P at 2.61 Å from its middle. The host's other largest moves are P by 0.32 Å, P by 0.32 Å and P by 0.32 Å. The largest moments, in μB, are 3.59 on Fe, 0.37 on P, 0.12 on P and 0.12 on P.", "nearest_atoms_Å": ["Fe -1.47 -1.47 0.00", "P 2.76 2.76 -1.29", "P 0.17 2.77 1.28", "P 2.77 0.17 1.28", "P -0.14 -0.14 -1.29", "P -2.84 -0.09 1.39", "P -0.09 -2.84 1.39", "P -2.87 -2.87 -1.38"]}, "Bader_charges_and_volumes_in_r²SCAN": "Fe +0.92 e and 14.4 Å³; the perfect host's In +0.97 e and 21.6 Å³; the perfect host's P -0.97 e and 30.0 Å³", "elastic_dipole_eV": {"r²SCAN": [-12.7, -12.7, -13.4, 0.0, 0.0, -0.1], "HSE06": [-10.8, -10.8, -11.3, -0.2, -0.2, -0.5], "PBEsol": [-15.9, -15.9, -16.7, 0.1, 0.1, 0.2]}, "relaxation_volume_Å3": {"r²SCAN": -30.4, "HSE06": -25.3, "PBEsol": -38.9}, "relaxation_volume_with_the_Fermi_level_at_the_conduction_band_Å3": {"r²SCAN": -71.4, "HSE06": -67.9, "PBEsol": -77.4}}, "saddle": {"charge": -3, "net_spin_μB": 5, "structure_in_r²SCAN": {"point_group_within_0.04_Å": "1", "in_words": "One Fe has 4 P at 2.31 to 2.41 Å, and lies on a site of In, which in the perfect crystal has 4 neighbours at a mean 2.56 Å. One In lies between the sites, with 1 P at 2.45 Å and 2 P at 2.67 to 2.71 Å. A site of In, which in the perfect crystal has 4 neighbours at a mean 2.56 Å, is empty, with 2 P at 2.23 to 2.33 Å, 1 P at 2.58 Å and 1 P at 3.31 Å from its middle. A site of In, which in the perfect crystal has 4 neighbours at a mean 2.56 Å, is empty, with 2 P at 2.27 to 2.29 Å, 1 P at 2.51 Å and 1 P at 2.71 Å from its middle. The host's other largest moves are P by 0.76 Å, P by 0.33 Å, P by 0.32 Å and P by 0.32 Å. The largest moments, in μB, are 3.58 on Fe, 0.28 on P, 0.21 on P and 0.14 on P.", "nearest_atoms_Å": ["Fe -1.20 -2.15 -1.01", "In 0.55 0.29 0.10", "P -2.42 2.23 3.21", "P 3.12 2.21 -2.34", "P 0.79 2.73 -0.04", "P -2.37 -0.65 0.30", "P 0.27 -0.47 3.15", "P 0.12 -0.73 -2.33", "P -2.57 -3.48 -2.42", "P 0.26 -3.43 0.41", "P 3.07 -0.60 0.51"]}, "Bader_charges_and_volumes_in_r²SCAN": "Fe +0.90 e and 14.0 Å³; In +1.01 e and 21.2 Å³", "elastic_dipole_eV": {"r²SCAN": [-15.2, -9.1, -14.3, -0.8, 1.0, -0.7], "HSE06": [-14.8, -8.2, -14.0, -0.8, 1.3, -0.6], "PBEsol": [-17.2, -12.3, -16.0, -0.9, 0.4, -0.9]}, "relaxation_volume_Å3": {"r²SCAN": -30.2, "HSE06": -28.5, "PBEsol": -36.4}, "relaxation_volume_with_the_Fermi_level_at_the_conduction_band_Å3": {"r²SCAN": -71.3, "HSE06": -71.0, "PBEsol": -75.0}}, "hop": {"largest_moves_between_its_ends": "In by (2.7, 0.0, -2.7) Å", "barrier_eV": {"r²SCAN": 1.52, "HSE06": 1.62, "PBEsol": 1.35}, "migration_dipole_eV": {"r²SCAN": [-2.2, 3.9, -1.4, -0.8, 1.0, -0.7], "HSE06": [-3.8, 2.8, -3.0, -0.8, 1.3, -0.6], "PBEsol": [-1.0, 3.9, 0.2, -0.9, 0.4, -0.9]}, "migration_volume_Å3": {"r²SCAN": 0.2, "HSE06": -3.2, "PBEsol": 2.4}, "slopes_of_the_barrier": {"meV_per_%_of_biaxial_strain": {"(0 0 1)": {"r²SCAN": -31, "HSE06": -22, "PBEsol": -27}, "(0 1 0)": {"r²SCAN": 78, "HSE06": 98, "PBEsol": 51}, "(1 0 0)": {"r²SCAN": -49, "HSE06": -38, "PBEsol": -52}}, "meV_per_%_of_strain_under_uniaxial_stress": {"[1 1 0]": {"r²SCAN": -9, "HSE06": -5, "PBEsol": -4}, "[1 -1 0]": {"r²SCAN": -22, "HSE06": -17, "PBEsol": -22}, "[1 0 -1]": {"r²SCAN": 49, "HSE06": 61, "PBEsol": 29}, "[0 1 1]": {"r²SCAN": -17, "HSE06": -11, "PBEsol": -16}, "[0 1 -1]": {"r²SCAN": -32, "HSE06": -27, "PBEsol": -35}, "[1 0 1]": {"r²SCAN": 29, "HSE06": 35, "PBEsol": 21}}}, "classical_rates_with_an_assumed_prefactor_of_1e13_per_s": {"at_400_°C": {"log10_of_hops_per_s": {"r²SCAN": 1.6, "HSE06": 0.8, "PBEsol": 2.9}, "factor_at_1_GPa_of_pressure": {"r²SCAN": 0.98, "HSE06": 1.4, "PBEsol": 0.77}, "range_of_the_methods_in_decades": 2.1}}}, "agreement_of_the_methods": "Each of the defect's volumes and slopes has 3 methods. Of the 14 that aren't close to zero, they differ on the sign of 1 (the migration volume), and their range is a median 32% of the largest size.", "series_in_r²SCAN": {"hydrostatic_pressure": {"volume_change_%": [-1.5, 0.0, 1.5], "pressure_GPa": [1.06, 0.0, -0.99], "lowest_form": {"mean_distance_from_Fe_to_its_4_nearest_P_Å": [2.355, 2.367, 2.379], "mean_distance_from_an_empty_site_of_In_to_its_neighbours_Å": [2.28, 2.332, 2.384]}, "saddle": {"mean_distance_from_Fe_to_its_4_nearest_P_Å": [2.347, 2.357, 2.367], "mean_distance_from_an_empty_site_of_In_to_its_neighbours_less_any_that_has_left_its_site_Å": [2.499, 2.525, 2.551]}, "barrier_eV": [1.52, 1.516, 1.517]}, "biaxial_strain_on_(0 0 1)_unless_another_is_named": {"strain_%": [-2.0, -1.0, 0.0, 1.0, 2.0], "stress_GPa": [-1.98, -0.96, 0.0, 0.9, 1.75], "volume_change_per_unit_strain": 0.91, "lowest_form": {"plane": ["(0 1 0)", "(0 1 0)", null, "(0 0 1)", "(0 0 1)"], "mean_distance_from_Fe_to_its_4_nearest_P_Å": [2.352, 2.359, 2.367, 2.373, 2.379], "mean_distance_from_an_empty_site_of_In_to_its_neighbours_Å": [2.274, 2.302, 2.332, 2.366, 2.4]}, "saddle": {"plane": ["(0 1 0)", "(0 1 0)", null, "(1 0 0)", "(1 0 0)"], "mean_distance_from_Fe_to_its_4_nearest_P_Å": [2.344, 2.35, 2.357, 2.363, 2.369], "mean_distance_from_an_empty_site_of_In_to_its_neighbours_less_any_that_has_left_its_site_Å": [2.497, 2.513, 2.525, 2.541, 2.555]}, "barrier_eV": [1.38, 1.446, 1.516, 1.466, 1.401]}, "uniaxial_stress_along_[1 1 0]_unless_another_is_named": {"strain_%": [-1.0, 0.0, 1.0], "stress_GPa": [-0.94, 0.0, 0.91], "volume_change_per_unit_strain": 0.45, "lowest_form": {"direction": ["[1 0 -1]", null, "[1 -1 0]"], "mean_distance_from_Fe_to_its_4_nearest_P_Å": [2.364, 2.367, 2.372], "mean_distance_from_an_empty_site_of_In_to_its_neighbours_Å": [2.316, 2.332, 2.348]}, "saddle": {"direction": ["[1 0 -1]", null, "[0 1 -1]"], "mean_distance_from_Fe_to_its_4_nearest_P_Å": [2.355, 2.357, 2.36], "mean_distance_from_an_empty_site_of_In_to_its_neighbours_less_any_that_has_left_its_site_Å": [2.517, 2.525, 2.534]}, "barrier_eV": [1.47, 1.516, 1.486]}}, "run_times": ["r²SCAN relaxation and search for lower states of the perfect supercell, in the DFT code (256 atoms): 238 s on 32 vCPUs (AMD EPYC).", "r²SCAN relaxation and search for lower states, in the DFT code (255 atoms): 959 s on 32 vCPUs (AMD EPYC 9755).", "r²SCAN relaxations and searches for lower states under strain of the perfect supercell, in the DFT code, 7 runs (256 atoms): 348 to 839 s each on 32 vCPUs (AMD EPYC).", "r²SCAN relaxations and searches for lower states under strain, in the DFT code (255 atoms): 7,327 s on 32 vCPUs (AMD EPYC 9755).", "r²SCAN saddle search and search for lower states, in the DFT code (255 atoms): 2,270 s on 32 vCPUs (AMD EPYC).", "r²SCAN saddle searches and searches for lower states under strain, in the DFT code (255 atoms): 4,755 s on 32 vCPUs (AMD EPYC).", "HSE06 relaxation and search for lower states of the perfect supercell, in the DFT code (256 atoms): 72 s on one H200.", "HSE06 relaxation and search for lower states, in the DFT code (255 atoms): 143 s on one H100.", "HSE06 saddle search and search for lower states, in the DFT code (255 atoms): 141 s on one H100.", "PBEsol relaxation and search for lower states of the perfect supercell, in the DFT code (256 atoms): 129 s on 32 vCPUs (AMD EPYC).", "PBEsol relaxation and search for lower states, in the DFT code (255 atoms): 406 s on 32 vCPUs (AMD EPYC 9755).", "PBEsol saddle search and search for lower states, in the DFT code (255 atoms): 815 s on 32 vCPUs (AMD EPYC 9755)."]}